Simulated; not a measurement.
{"formula": "YScSe3", "space_group": "R3c", "property": "effective masses", "method": {"name": "r²SCAN+rVV10 without spin–orbit coupling or phonons, as the bare bands' conductivity masses, averaged over each edge's carriers at 300 K", "program": "The DFT code and BoltzTraP2 26.3.1", "known_error": "In our tests against HSE06 with spin–orbit coupling, r²SCAN's mean masses were 8% off for the electrons of 12 semiconductors and 13% off for the holes of nine, which were mostly too light."}, "notes": ["A carrier's mass is the harmonic mean over directions.", "The distance to the next band is the least at one k-point, among the states within 0.1 eV of the edge.", "Coordinates of k are in the reciprocal axes of the conventional cell.", "The remaining notes are on the crystal's structure and ground state.", "The gap in r²SCAN+rVV10 is typically 20 to 30% too narrow, by our tests."], "structure": {"cell": {"a": 6.95, "c": 18.722}, "sites": [["Y", "6a", 0, 0, 0], ["Sc", "6a", 0, 0, 0.195], ["Se", "18b", 0.04, 0.3459, 0.2698]], "relaxed_in": "r²SCAN+rVV10", "starting_structure": "a calculated one from the Alexandria database"}, "values": {"electron_mass_mₑ": 1.8, "electron_masses_by_direction_mₑ": {"in the ab plane": 1.5, "along c": 2.5}, "electron_density_of_states_mass_mₑ": 5.0, "effective_density_of_conduction_states_at_300_K_per_cm3": 2.8e+20, "conduction_bottom_at": "near k = (0.3, 0.3, 0)", "distance_to_the_next_conduction_band_eV": 0.0, "hole_mass_mₑ": 0.58, "hole_masses_by_direction_mₑ": {"in the ab plane": 0.83, "along c": 0.36}, "hole_density_of_states_mass_mₑ": 0.57, "effective_density_of_valence_states_at_300_K_per_cm3": 1.1e+19, "valence_top_at": "Γ", "distance_to_the_next_valence_band_eV": 0.03}, "ground_state": {"method": "r²SCAN+rVV10", "program": "dft", "energy_above_hull_meV_per_atom": 46, "magnetic_order": "none"}, "run_times": {"this_property": ["r²SCAN+rVV10 single point with band energies, 2 runs (10 atoms, 50 k-points): 14 s (bands at 1 k-point) and 27 s (bands at 32 k-points) on 4 vCPUs (Intel Xeon).", "r²SCAN+rVV10 single point with band energies, 5 runs (10 atoms, 50 k-points): from 13 s (bands at 62 k-points) to 42 s (bands at 320 k-points) on 16 vCPUs (Intel Xeon), summing to 2.3 min.", "BoltzTraP2, band interpolation and Boltzmann transport (10 atoms, 6 bands, 493 irreducible k-points): 24 s on 4 vCPUs (AMD EPYC).", "Together these used 41 vCPU-minutes."]}}